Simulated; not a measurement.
{"formula": "Ti7Ga3", "space_group": "C2/m", "property": "magnetic ground state among collinear orders", "method": {"name": "r²SCAN", "program": "dft", "known_error": "On metals with no moment on V to Ni or in an f shell in our tests, it told rightly whether a magnet has a net moment or is an antiferromagnet in 4 of 7, gave moments to 7 of 18 that have no magnetic order, and made weak magnets' moments several times too large. Its competing phases and elements may have used any of our builds. Put on one zero, their energies agreed within 0.13 meV per atom in nine of ten, but about one magnetic run in fifty ended in another state."}, "notes": ["The moments are spins alone, and a site's is that within a sphere whose radius is about 0.4 of its atom's shortest bond.", "A label such as Ti1 counts that element's sites, in the structure's order.", "r²SCAN can give a metal moments that are too large, or that the real one lacks, and can choose the wrong order."], "caution": "Some of these results are doubtful; see the notes after them.", "structure": {"cell": {"a": 14.693, "b": 4.034, "c": 5.683, "beta": 104.25}, "sites": [["Ti", "2a", 0, 0, 0], ["Ti", "4i", 0.2045, 0, 0.6084], ["Ti", "4i", 0.3875, 0, 0.1905], ["Ti", "4i", 0.4139, 0, 0.7014], ["Ga", "2c", 0, 0, 0.5], ["Ga", "4i", 0.1917, 0, 0.1167]], "relaxed_in": "r²SCAN", "starting_structure": "a calculated one from the Alexandria database"}, "values": {"magnetic_order": "antiferromagnetic", "kind_of_order_is_decided_in_this_method": false, "net_moment_μB_per_formula_unit": 0.0, "site_moments_μB": {"Ti1": [0.43, -0.43], "Ti2": [0.57, -0.57], "Ti3": [0.41, -0.41], "Ti4": [0.81, -0.81]}, "list_of_orders": [{"order": "the ground state's order (spins opposed in none of the Ti1–Ti4 pairs at 2.73 Å, half of the Ti3–Ti4 pairs at 2.84 Å, none of the Ti2–Ti2 pairs at 2.88 Å and none of the Ti1–Ti3 pairs at 2.98 Å)", "energy_meV_per_magnetic_atom": -4.9}, {"order": "spins opposed in none of the Ti1–Ti4 pairs at 2.73 Å, half of the Ti3–Ti4 pairs at 2.84 Å, all of the Ti2–Ti2 pairs at 2.88 Å and none of the Ti1–Ti3 pairs at 2.98 Å", "energy_meV_per_magnetic_atom": -3.3}, {"order": "spins opposed in none of the Ti1–Ti4 pairs at 2.73 Å, all of the Ti3–Ti4 pairs at 2.84 Å, none of the Ti2–Ti2 pairs at 2.88 Å and all of the Ti1–Ti3 pairs at 2.98 Å", "energy_meV_per_magnetic_atom": -2.9}, {"order": "parallel spins", "energy_meV_per_magnetic_atom": 0}]}, "ground_state": {"method": "r²SCAN", "program": "dft", "energy_above_hull_meV_per_atom": 57}, "notes_on_the_results": {"notes": ["By their coarse meshes of k-points, the list's energies can be several meV off.", "The magnetic order is undecided, since the lowest states are too close to rank with confidence. One of them has a net moment of 1.8 μB per formula unit, and the values are for another. Spins are parallel out to 2.74 Å, and opposed in half of the Ti3–Ti4 pairs at 2.83 Å and in none of the Ti2–Ti2 pairs at 2.86 Å.", "This is the lowest state found from 49 collinear starts. The list's distances and energies, per Ti, are from rougher runs with fewer k-points, on the structure relaxed from parallel spins. With the two compared states relaxed and with the full k-points, this state lies 5.7 meV per Ti below parallel spins. The list leaves out further states, from +0.6 up."]}}